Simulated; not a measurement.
{"formula": "La5Si2Te2", "space_group": "Cmce", "property": "Bader charges", "method": {"name": "r²SCAN+rVV10, with Bader's analysis of the density", "program": "our DFT code", "known_error": "In our tests on over 100 crystals, our DFT code's and VASP's mean charges of an element differed by 0.01 e in the median, and by about 0.3 e at most, in perchlorates, where our DFT code's match a calculation with all the electrons."}, "notes": ["Sites are numbered by element in the order of the structure's list, and are given only where an element's atoms differ by 0.05 e or more.", "A Bader charge is not an oxidation state: in a salt it's usually smaller, and in an alloy it also counts how the atoms share the space.", "Our own script averages the atoms' charges, and gives any maximum of the density on a bond between two like atoms of a non-metal or metalloid to those atoms.", "Electrons between the atoms, as in an electride, count as an atom's unless the density has a maximum there.", "The values leave out spin–orbit coupling.", "The remaining notes are on the crystal's structure and ground state.", "r²SCAN+rVV10 can give a metal moments that are too large, or that the real one lacks, and can choose the wrong order."], "values": {"mean_charges_e": {"La": 1.23, "Si": -1.66, "Te": -1.41}, "charges_of_unlike_sites_e": {"La1": 0.96, "La2": 1.3}, "mean_basin_volumes_Å3": {"La": 25.4, "Si": 30.1, "Te": 40.8}}, "structure": {"cell": {"a": 15.992, "b": 8.207, "c": 8.197}, "sites": [["La", "4a", 0, 0, 0], ["La", "16g", 0.1267, 0.1768, 0.324], ["Si", "8f", 0, 0.1095, 0.6105], ["Te", "8d", 0.2093, 0, 0]], "relaxed_in": "r²SCAN+rVV10", "starting_structure": "a calculated one from the Alexandria database"}, "ground_state": {"method": "r²SCAN+rVV10", "program": "our DFT code", "energy_above_hull_meV_per_atom": 29, "magnetic_order": "antiferromagnetic"}, "run_times": {"this_property": ["Our DFT code, r²SCAN+rVV10 single point with Bader charges (36 atoms, 100 k-points, spin-polarised): 5.6 min on 16 vCPUs (Intel Xeon)."]}}